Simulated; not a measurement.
{"formula": "CaNb3O8", "space_group": "Cm", "property": "surface energy and work function", "of": {"face": "(0 1 0)", "termination": "CaNb3O8, with CaNb3O8 at 1.96 Å beneath it as cut"}, "method": {"name": "r²SCAN on a slab", "program": "dft", "known_error": "In our r²SCAN tests on four faces of Fe and Ni, work functions were 0.25 to 1.0 eV too low, and Fe's mean surface energy matched measurement; other magnets' are untested."}, "notes": ["The slab was started in the crystal's magnetic order, and no other was tried at the face.", "The surface stress is rough: in our test on one face of a metal, it went from 0.8 to 1.9 N/m with the mesh and the thickness.", "The cut breaks 6.8 Nb–O (1.97 to 2.06 Å) and 2.3 Ca–O (2.21 Å) bonds per nm², for the two new faces together.", "The slab is bare and stoichiometric. A learned potential (PET-OMat) chose its cut and starting positions, from which r²SCAN relaxed it, with its middle held. A reconstruction may have been missed, and no other thickness was tried.", "The remaining notes are on the crystal's structure and ground state.", "Without a U, r²SCAN can turn an insulating oxide or halide with moments into a metal.", "r²SCAN can give a metal moments that are too large, or that the real one lacks, and can choose the wrong order."], "caution": "Some of these results are doubtful; see the notes after them.", "structure": {"cell": {"a": 13.183, "b": 3.917, "c": 6.931, "beta": 105.27}, "sites": [["Ca", "2a", 0, 0, 0], ["Nb", "2a", 0.0973, 0, 0.5838], ["Nb", "2a", 0.2967, 0, 0.0075], ["Nb", "2a", 0.3896, 0, 0.5821], ["O", "2a", 0.0719, 0, 0.3218], ["O", "2a", 0.1514, 0, 0.914], ["O", "2a", 0.2503, 0, 0.6389], ["O", "2a", 0.3388, 0, 0.2988], ["O", "2a", 0.4255, 0, 0.9027], ["O", "2a", 0.5555, 0, 0.6101], ["O", "2a", 0.8161, 0, 0.0097], ["O", "2a", 0.937, 0, 0.62]], "relaxed_in": "r²SCAN", "starting_structure": "a calculated one from the Alexandria database", "slab": {"atoms": 72, "thickness_A": 11.7, "surface_cell": {"a": 6.93, "b": 13.18, "gamma": 105.2}}}, "values": {"surface_energy_J_per_m2": 0.75, "work_function_eV": null, "tensile_surface_stress_averaged_over_directions_N_per_m": 1.9, "outer_atoms_move_out_from_slab_middle_A": {"O": {"least": -0.24, "greatest": 0.54}, "Nb": -0.08, "Ca": 0.26}}, "ground_state": {"method": "r²SCAN", "program": "dft", "energy_above_hull_meV_per_atom": 97, "magnetic_order": "ferromagnetic", "kind_of_order_is_decided_in_this_method": false}, "notes_on_the_results": {"notes": ["The crystal has next to no gap, but the slab has one of 0.21 eV, and its Fermi level is taken at the middle of that. So its levels are unreliable, and aren't given as values.", "The final run leaves forces of up to 0.23 eV/Å, so the slab isn't fully relaxed.", "The remaining notes are on the crystal's structure and ground state.", "The magnetic order is undecided, since the lowest states are too close to rank with confidence.", "The gap depends on the order: in r²SCAN and on the same k-points, another state, with opposed spins and no net moment, has a gap of 0.26 eV."]}, "run_times": {"this_property": ["The learned potential PET-OMat, first guess at the structure, which DFT may not use (12 atoms): 13 s on 4 vCPUs (AMD EPYC).", "The learned potential PET-OMat, screening and relaxations of candidate slabs, 3 runs (at most 96 atoms): from 69 s (1 face) to 6.8 min (15 faces) on 16 vCPUs, summing to 10 min.", "r²SCAN relaxation in a fixed cell, 3 runs (spin-polarised, cell with vacuum): from 86 s (24 atoms, 60 k-points, 8 steps) to 16 min (48 atoms, 30 k-points, 15 steps) on 16 vCPUs (Intel Xeon), summing to 22 min.", "r²SCAN single point (24 atoms, 112 k-points, spin-polarised, cell with vacuum): 4.9 min on 4 vCPUs (AMD EPYC 9R45).", "r²SCAN single point, 5 runs (spin-polarised): from 2.1 min (12 atoms, 1,120 k-points) to 15 min (48 atoms, 56 k-points, cell with vacuum) on 16 vCPUs, summing to 35 min.", "r²SCAN single point with band energies (72 atoms, 40 k-points, bands at 17 k-points, spin-polarised, cell with vacuum): 6.3 min on 16 vCPUs (Intel Xeon).", "Together these used 20 vCPU-hours.", "These runs were for 3 cuts of its faces together."]}}